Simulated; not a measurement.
{"formula": "In2Ti3Se6", "space_group": "P-1", "property": "orbital make-up of the electronic states", "method": {"name": "r²SCAN, with Löwdin's projections of the states", "program": "our DFT code", "known_error": "In our tests on 61 crystals, our DFT code and VASP agreed within 0.05 eV on a centre and 1 point on a share nine times in ten, but another choice of orbitals often changes a share by 10 to 60% of itself, and typically moves a centre by 0.1 eV, or by 0.3 for an early metal's d and 0.7 for a metal's p."}, "notes": ["Our DFT code projects the states on free atoms' orbitals, made orthogonal by Löwdin's method, and our own script averages over energy, so counts and shares are approximate.", "A shell's centre is the mean energy of the middle 80% of its filled states, over all its element's atoms, and its marks are the means around their 10% and 90% points. Its count includes its share of the bonds, so a formally empty shell has one too.", "Energies are from the Fermi level, and states are counted down to −17 eV. A shell may have gaps between its marks, so its centre is a mean and needn't be a level. Weight in a distant band can pull a mark far out, and the centre too.", "Densities of states are of both spins, and are converged to about 5%, except beside narrow peaks and in dips. Those at the Fermi level are averaged over about 0.1 eV, so beside a steep edge they take in its tail.", "The rest of the states lies in shells that aren't named, such as most elements' outer s, or in no orbital, as between the atoms. Most metals' empty p shells aren't projected on, so their neighbours' counts and shares take in part of that weight.", "These states are calculated without spin–orbit coupling, which would split In 5p and Se 4p.", "The remaining notes are on the crystal's structure and ground state.", "Without a U, r²SCAN can turn an insulating sulfide or selenide with moments into a metal, as r²SCAN did GaV₄S₈ in our tests, though most such metals had no gap in HSE06 either.", "r²SCAN can give a metal moments that are too large, or that the real one lacks, and can choose the wrong order."], "caution": "The crystal's structure or ground state is in some doubt; see the notes after the results.", "values": {"filled_shells": {"In 5s": {"electrons_per_atom": 1.7, "centre_eV": -3.93, "lower_mark_eV": -6.6, "upper_mark_eV": -1.1}, "In 5p": {"electrons_per_atom": 1.1, "centre_eV": null, "lower_mark_eV": null, "upper_mark_eV": -2.5}, "Ti 3d": {"electrons_per_atom": 2.7, "centre_eV": -2.6, "lower_mark_eV": -6.7, "upper_mark_eV": -0.3}, "Se 4p": {"electrons_per_atom": 4.6, "centre_eV": -3.45, "lower_mark_eV": -5.4, "upper_mark_eV": -1.7}}, "states_at_the_fermi_level_per_eV_per_atom": 0.21, "mean_states_per_eV_per_atom_in_ranges_from_the_fermi_level": {"−1.5 to 0 eV": 0.32, "−0.3 to 0 eV": 0.4, "0 to 0.3 eV": 0.18, "0 to 1.5 eV": 0.83}, "shares_at_the_fermi_level_percent": {"Ti 3d": 73, "Se 4p": 17, "In 5s": 4, "In 5p": 2, "the rest": 4}, "states_at_the_fermi_level_per_eV_per_atom_of_its_element": {"In 5s": 0.05, "In 5p": 0.024, "Ti 3d": 0.56, "Se 4p": 0.067}}, "structure": {"cell": {"a": 6.36, "b": 6.362, "c": 7.927, "alpha": 73.87, "beta": 82.18, "gamma": 60.26}, "sites": [["In", "2i", 0.3184, 0.834, 0.4914], ["Ti", "1a", 0, 0, 0], ["Ti", "2i", 0.3621, 0.3017, 0.9999], ["Se", "2i", 0.0019, 0.2694, 0.1881], ["Se", "2i", 0.3252, 0.0787, 0.7909], ["Se", "2i", 0.3356, 0.5933, 0.1962]], "relaxed_in": "r²SCAN", "starting_structure": "a calculated one from the Alexandria database"}, "ground_state": {"method": "r²SCAN", "program": "our DFT code", "energy_above_hull_meV_per_atom": 53, "magnetic_order": "antiferromagnetic", "kind_of_order_is_decided_in_this_method": false}, "notes_on_the_results": {"notes": ["Part of In 5p lies far down, among the s bands, which pull its lower mark down to −13.7 eV, and can pull its centre too, which comes out at −6.02 eV, so neither is given as a value.", "Within 1.5 eV of the Fermi level the density of states, per eV and atom and averaged over about 0.1 eV, is highest (1.32) at +0.90 eV. Within 1.5 eV of the Fermi level it is lowest (0.092) at −0.60 eV.", "The remaining notes are on the crystal's structure and ground state.", "The crystal's relaxation began in space group C2/m with 11 atoms in the primitive cell, and didn't keep that symmetry.", "The magnetic order is undecided, since the lowest states are too close to rank with confidence.", "Against the structure on which the magnetic orders were first compared, the lowest one's relaxation shifts atoms by up to 0.12 Å."]}, "run_times": {"this_property": ["Our DFT code, r²SCAN single point with density of states (22 atoms, 120 k-points, 594-point k-mesh for the density of states, spin-polarised): 17 min on 16 vCPUs (Intel Xeon)."]}}